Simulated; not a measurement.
{"material": "A free film of α (corundum, R-3c) Al2O3 with (10-10) faces, 8 layers of cations thick, in a 2×1 cell, at its crystal's own lattice, bare, doped with 1 × (2 Mg for Al and 1 O vacancy) in the cell", "series": ["A free film of α (corundum, R-3c) Al2O3 with (10-10) faces, 8 layers of cations thick, in a 2×1 cell, at its crystal's own lattice, bare, doped with 1 × (a dopant's neutral group) in the cell. What changes is the dopant.", "A free film of Al2O3, 8 layers of cations thick, with 8 in each, at its crystal's own lattice, doped with 1 × (2 Mg for Al and 1 O vacancy) in the cell. What changes is the phase and its face."], "method": "Plane-wave PAW DFT in VASP 6.6.1, with static nuclei and a 600 eV cutoff, on a neutral periodic film of Al62Mg2O95 with 14 Å of vacuum and a dipole correction. It was cut from the crystal's r²SCAN+rVV10 structure (indexed on a cell of 4.750, 4.750 and 12.963 Å at 90.0°, 90.0° and 120.0°), with a face of 9.499 × 12.963 Å at 90.0°. Energies are on a 1×1 k-mesh that is shifted off Γ. There is no vibrational energy, substrate or electrode. The cell has 64 cation sites, 8 in each layer, so the dopants aren't dilute. At each depth the learned potential PET-MAD, with an electrostatic term of ours, searched their sites and surroundings, from the undoped film's r²SCAN+rVV10 structure. The dopants stay in the named layers of cations, or for an anion beside them, and anything that only balances their charge may lie about a layer further. The middle is only 3 layers under a face's, so it isn't the bulk. It is both central layers, which dopants may share, so the sign of the vacuum's step there can depend on which the search took. r²SCAN+rVV10 relaxed the lowest few, with every atom free and steps from PET-MAD, and the other functionals' values are single points on the lowest that keeps the phase, or failing that the lowest. For the solution energy the undoped film takes up 2 cations of rock-salt MgO and gives off 2 cations of corundum. By our own mark, a doped film keeps its phase if the bonds of the half of its cations that lie furthest from the dopants are, as vectors, within 0.16 Å of the undoped film's on average.", "known_errors": ["r²SCAN+rVV10's segregation energies, against 4 estimated from annealed surfaces (Y in ZrO2 and Al2O3, Ca in MgO and Mg in Al2O3): 143% off on average (our mark is 50%), and 3 are too large in size; 4 of 4 have the right sign. This missed our marks. Their trends across dopants, and the solution energies, are unchecked.", "The crystals' ionisation energies in HSE06, one-shot or self-consistent, against 9 from photoemission on oxides and GaN: 7% off on average (our mark is 10%), and 3 are too large in size; the changes between them are 71% off (mark 50%), and 24 of 27 go the right way. This missed our marks.", "A search with twice the effort, from another seed, found a lower form, by over 0.05 eV a cell, in 3 of 35 of the dopants' depths that keep their phase. The largest gain was 1.05 eV a cell, or 70% of their mean solution energy.", "In PBEsol, Quantum ESPRESSO's energies for each area differ from VASP's by 1.1% on average, in 82 of our bare films.", "On average over the 27 of our bare Al2O3 films that had both, one-shot HSE06 differs from self-consistent HSE06 by 0.2% in the energy for each area, +0.06 eV (+0.8%) in the ionisation energy and -0.01 eV (-0.2%) in the gap.", "A dopant's own empty level may be further off. One-shot gaps are wider than self-consistent ones by 10% in TiO2, 32% in CeO2, and within 5% of them in our other compounds that had both.", "A doped film often has several nearly tied forms, and which is lowest can change the vacuum's step by 1 eV, or as much as its whole size."], "doubts": ["Some of these results are doubtful; see the notes after them."], "thickness_at_the_crystal's_density_nm": 1.1, "segregation_energy_eV_per_Mg": {"about": "The film's energy with the dopants there, over that with them in its middle.", "in the top layer": {"r²SCAN+rVV10": -0.697, "r²SCAN": -0.563, "PBEsol": -0.679, "LDA": -0.96, "methods_agree_on_the_sign": "yes"}, "in the second layer": {"r²SCAN+rVV10": -0.423, "r²SCAN": -0.351, "PBEsol": -0.434, "LDA": -0.498, "methods_agree_on_the_sign": "yes"}}, "about_the_sites": "Coordinations are Hoppe's effective ones, with their weighted bond lengths, and charges are Bader's. A vacancy's place is the undoped film's O site that is left over when the others are paired with the doped film's anions. Those often move so that two or more sites share the vacancy, and another of them, a few Å away, could then as well have been given.", "with_the_dopants": {"in the top layer": {"search": "PET-MAD relaxed 950 starts, of which 0 left the phase, and r²SCAN+rVV10 relaxed 3. The others ended +0.21 and +0.22 eV from this one.", "r²SCAN+rVV10_change_in_the_bonds_far_from_them_A": 0.01, "that_change_in_each_layer_from_the_top_A": [0.35, 0.09, 0.06, 0.03, 0.01, 0.01, 0.01, 0.0], "solution_energy_eV_per_Mg": {"r²SCAN+rVV10": 0.012, "r²SCAN": 0.044, "PBEsol": 0.036, "LDA": -0.102, "methods_agree_on_the_sign": "no"}, "change_from_the_undoped_film_in_the_top's_vacuum_over_the_bottom's_eV": {"r²SCAN+rVV10": -0.79, "r²SCAN": -0.79, "PBEsol": -0.77, "LDA": -0.76}, "r²SCAN+rVV10_sites": [{"what": "Mg", "depth_under_the_top_layer_A": -0.06, "coordination": 3.9, "bond_A": 1.975, "bader_charge_e": 1.68}, {"what": "Mg", "depth_under_the_top_layer_A": -0.39, "distances_to_those_before_A": [6.5], "coordination": 2.9, "bond_A": 1.901, "bader_charge_e": 1.68}, {"what": "O vacancy", "depth_under_the_top_layer_A": -1.08, "distances_to_those_before_A": [5.19, 1.96]}]}, "in the second layer": {"search": "PET-MAD relaxed 994 starts, of which 0 left the phase, and r²SCAN+rVV10 relaxed 5. The others ended +0.03, +0.21, +0.22 and +0.23 eV from this one.", "r²SCAN+rVV10_change_in_the_bonds_far_from_them_A": 0.02, "that_change_in_each_layer_from_the_top_A": [0.3, 0.47, 0.12, 0.06, 0.03, 0.02, 0.01, 0.01], "solution_energy_eV_per_Mg": {"r²SCAN+rVV10": 0.286, "r²SCAN": 0.257, "PBEsol": 0.281, "LDA": 0.36, "methods_agree_on_the_sign": "yes"}, "change_from_the_undoped_film_in_the_top's_vacuum_over_the_bottom's_eV": {"r²SCAN+rVV10": 0.1, "r²SCAN": 0.1, "PBEsol": 0.1, "LDA": 0.1}, "r²SCAN+rVV10_sites": [{"what": "Mg", "depth_under_the_top_layer_A": 1.33, "coordination": 4.3, "bond_A": 2.036, "bader_charge_e": 1.69}, {"what": "Mg", "depth_under_the_top_layer_A": 1.1, "distances_to_those_before_A": [6.43], "coordination": 4.6, "bond_A": 2.082, "bader_charge_e": 1.7}, {"what": "O vacancy", "depth_under_the_top_layer_A": 0.28, "distances_to_those_before_A": [4.53, 6.49]}]}, "in the middle": {"search": "PET-MAD relaxed 1031 starts, of which 0 left the phase, and r²SCAN+rVV10 relaxed 1.", "r²SCAN+rVV10_change_in_the_bonds_far_from_them_A": 0.07, "that_change_in_each_layer_from_the_top_A": [0.02, 0.03, 0.06, 0.08, 0.15, 0.3, 0.42, 0.36], "solution_energy_eV_per_Mg": {"r²SCAN+rVV10": 0.709, "r²SCAN": 0.608, "PBEsol": 0.715, "LDA": 0.858, "methods_agree_on_the_sign": "yes"}, "change_from_the_undoped_film_in_the_top's_vacuum_over_the_bottom's_eV": {"r²SCAN+rVV10": -0.08, "r²SCAN": -0.08, "PBEsol": -0.08, "LDA": -0.08}, "r²SCAN+rVV10_sites": [{"what": "Mg", "depth_under_the_top_layer_A": 5.73, "coordination": 5.7, "bond_A": 2.106, "bader_charge_e": 1.69}, {"what": "Mg", "depth_under_the_top_layer_A": 5.48, "distances_to_those_before_A": [4.74], "coordination": 4.8, "bond_A": 2.0, "bader_charge_e": 1.68}, {"what": "O vacancy", "depth_under_the_top_layer_A": 6.83, "distances_to_those_before_A": [4.0, 1.88]}]}}, "r²SCAN+rVV10_structure_with_the_dopants_in_the_top_layer": {"cell_A": [[9.499, 0.0, 0.0], [0.0, 12.963, 0.0], [0.0, 0.0, 25.6]], "fractional_positions": {"O": "0.9873 0.7950 0.7268; 0.9121 0.0533 0.7003; 0.6115 0.5670 0.6980; 0.1710 0.2394 0.6943; 0.3729 0.0542 0.6942; 0.1234 0.5711 0.6941; 0.2918 0.7411 0.6937; 0.3268 0.4169 0.6849; 0.8255 0.4206 0.6836; 0.6775 0.9159 0.6826; 0.1710 0.9211 0.6793; 0.6107 0.0869 0.6419; 0.8984 0.5888 0.6401; 0.9140 0.2405 0.6374; 0.4079 0.5808 0.6366; 0.5997 0.4079 0.6350; 0.9008 0.9056 0.6342; 0.0928 0.4136 0.6336; 0.4171 0.2489 0.6321; 0.4094 0.9093 0.6311; 0.0960 0.0883 0.6303; 0.5816 0.7466 0.6289; 0.0829 0.7482 0.6287; 0.3262 0.4146 0.5856; 0.6576 0.2502 0.5839; 0.8370 0.4111 0.5831; 0.1777 0.9137 0.5829; 0.8432 0.7491 0.5813; 0.6666 0.9122 0.5809; 0.3477 0.7479 0.5806; 0.1537 0.2527 0.5802; 0.8364 0.0793 0.5796; 0.6666 0.5776 0.5795; 0.1652 0.5813 0.5792; 0.3378 0.0805 0.5785; 0.4291 0.2489 0.5322; 0.9278 0.2468 0.5321; 0.0726 0.7479 0.5312; 0.9010 0.5824 0.5295; 0.5742 0.7454 0.5295; 0.6008 0.0836 0.5294; 0.4015 0.5807 0.5275; 0.1046 0.0822 0.5258; 0.5793 0.4144 0.5230; 0.9219 0.9146 0.5230; 0.0839 0.4152 0.5215; 0.4234 0.9145 0.5200; 0.8297 0.0817 0.4818; 0.1735 0.5816 0.4813; 0.6757 0.5815 0.4787; 0.3306 0.0826 0.4780; 0.8556 0.4152 0.4767; 0.1483 0.9149 0.4755; 0.3537 0.4150 0.4722; 0.6508 0.9158 0.4716; 0.6778 0.2515 0.4704; 0.1815 0.2483 0.4697; 0.8229 0.7484 0.4692; 0.3256 0.7508 0.4692; 0.9137 0.9167 0.4234; 0.0907 0.4160 0.4233; 0.5893 0.4202 0.4225; 0.9025 0.2445 0.4220; 0.1012 0.7444 0.4215; 0.4144 0.9195 0.4212; 0.5857 0.0896 0.4195; 0.4192 0.5889 0.4190; 0.4097 0.2479 0.4189; 0.9302 0.5830 0.4186; 0.0735 0.0828 0.4179; 0.5951 0.7476 0.4178; 0.8487 0.4097 0.3721; 0.1637 0.2492 0.3717; 0.8407 0.7494 0.3714; 0.1548 0.9093 0.3711; 0.8385 0.0846 0.3691; 0.1655 0.5841 0.3690; 0.3484 0.0930 0.3653; 0.6558 0.5923 0.3653; 0.6677 0.2586 0.3629; 0.3366 0.7581 0.3617; 0.3669 0.4083 0.3610; 0.6375 0.9087 0.3607; 0.9340 0.5749 0.3216; 0.0698 0.0753 0.3211; 0.5714 0.0760 0.3178; 0.4329 0.5750 0.3175; 0.1312 0.4257 0.3094; 0.8729 0.9259 0.3093; 0.9428 0.2635 0.3087; 0.0610 0.7631 0.3081; 0.6740 0.4439 0.3002; 0.3302 0.9445 0.2997; 0.7544 0.7008 0.2733; 0.2496 0.2014 0.2732", "Mg": "0.3637 0.1957 0.7009; 0.4805 0.6889 0.6880", "Al": "0.1076 0.7106 0.6977; 0.9949 0.9163 0.6962; 0.0220 0.1626 0.6795; 0.4847 0.4792 0.6750; 0.9828 0.4888 0.6750; 0.5188 0.9841 0.6724; 0.7305 0.5295 0.6442; 0.7831 0.0238 0.6439; 0.2383 0.5185 0.6373; 0.2441 0.3177 0.6370; 0.2513 0.0142 0.6366; 0.2545 0.8190 0.6356; 0.7653 0.3267 0.6318; 0.7379 0.8247 0.6288; 0.5102 0.1464 0.5876; 0.9915 0.6491 0.5849; 0.4967 0.6460 0.5807; 0.4972 0.3463 0.5803; 0.0054 0.8492 0.5794; 0.0073 0.1449 0.5768; 0.0074 0.3502 0.5765; 0.4983 0.8462 0.5762; 0.7512 0.1831 0.5304; 0.7517 0.4805 0.5298; 0.2448 0.6835 0.5297; 0.2590 0.1837 0.5283; 0.7487 0.9793 0.5279; 0.7492 0.6835 0.5273; 0.2530 0.9808 0.5273; 0.2561 0.4790 0.5273; 0.0010 0.5178 0.4757; 0.0011 0.0153 0.4741; 0.5021 0.3140 0.4735; 0.9938 0.8125 0.4729; 0.5034 0.0187 0.4725; 0.5023 0.5177 0.4720; 0.0110 0.3133 0.4717; 0.5012 0.8140 0.4713; 0.7564 0.1469 0.4260; 0.2480 0.6464 0.4256; 0.7579 0.3530 0.4252; 0.2453 0.8522 0.4242; 0.2468 0.1480 0.4212; 0.7570 0.6481 0.4210; 0.2643 0.3495 0.4151; 0.7405 0.8501 0.4148; 0.5153 0.1731 0.3693; 0.4887 0.6726 0.3685; 0.9928 0.1766 0.3661; 0.0115 0.6768 0.3660; 0.0065 0.4797 0.3659; 0.9977 0.9797 0.3652; 0.5402 0.4714 0.3558; 0.4637 0.9715 0.3554; 0.7295 0.0073 0.3281; 0.2746 0.5067 0.3281; 0.7828 0.3345 0.3217; 0.2214 0.8344 0.3208; 0.7563 0.5799 0.3042; 0.2480 0.0804 0.3042; 0.1369 0.2888 0.3033; 0.8671 0.7888 0.3031"}}, "notes_on_the_results": {"doubts": ["PET-MAD hasn't shown that the film with the dopants in the middle returns to its phase with the host's own atoms put back, so its values may include a lasting rearrangement of the host.", "With the dopants in the second layer, the O vacancy has ended at or partly at the top face, so the values there include its own segregation.", "With the dopants in the middle, the bonds of a face's layer change by 0.36 Å, though the film passes our mark, so the values that count from it include that rearrangement."]}, "run_times": ["a crystal's r²SCAN+rVV10 relaxation in VASP, with steps from PET-MAD, 2 runs (2 to 10 atoms): 75 to 409 s each on 8 vCPUs (AMD EPYC).", "a search of the faces with the learned potential PET-MAD, 4 runs (80 to 160 atoms): 333 to 1,373 s each on 16 vCPUs (AMD EPYC, Intel Xeon).", "a film's r²SCAN+rVV10 relaxation in VASP, with steps from PET-MAD, 6 runs (80 atoms): 688 to 990 s each on 16 vCPUs (AMD EPYC, Intel Xeon).", "a film's r²SCAN+rVV10 relaxation in VASP, with steps from PET-MAD, 14 runs (159 to 160 atoms): 961 to 1,607 s each on 32 vCPUs (AMD EPYC, Intel Xeon).", "a search of the dopants' sites with the learned potential PET-MAD, 12 runs (159 atoms): 392 to 1,303 s each on 32 vCPUs (AMD EPYC, Intel Xeon).", "a film's single points in VASP, in r²SCAN+rVV10, r²SCAN, PBEsol and the LDA, with Bader's charges by critic2, 4 runs (159 to 160 atoms): 1,850 to 2,515 s each on 32 vCPUs (AMD EPYC).", "a crystal's single points in VASP, in r²SCAN+rVV10, r²SCAN, PBEsol and the LDA, with Bader's charges by critic2, 3 runs (2 to 20 atoms): 68 to 491 s each on 8 vCPUs (AMD EPYC)."]}